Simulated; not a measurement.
{"formula": "LaY5Mg4", "space_group": "P4/mmm", "property": "a calculation that gave no result", "of": {"calculation": "the spins' linear response", "settings": {"transition": "Curie", "functional": "r2SCAN"}}, "method": {"name": "the spins' linear response, for the crystal as relaxed in r²SCAN", "program": "dft"}, "caution": "The crystal's structure or ground state is in some doubt; see the notes after the results.", "structure": {"cell": {"a": 3.785, "c": 20.504}, "sites": [["La", "1a", 0, 0, 0], ["Y", "1d", 0.5, 0.5, 0.5], ["Y", "2h", 0.5, 0.5, 0.1229], ["Y", "2h", 0.5, 0.5, 0.3109], ["Mg", "2g", 0, 0, 0.2171], ["Mg", "2g", 0, 0, 0.4051]], "relaxed_in": "r²SCAN", "starting_structure": "a calculated one from the Alexandria database"}, "ground_state": {"method": "r²SCAN", "program": "dft", "energy_above_hull_meV_per_atom": 18, "magnetic_order": "ferrimagnetic", "kind_of_order_is_decided_in_this_method": false}, "notes_on_the_results": {"notes": ["The calculation in r²SCAN gave no ordering temperature. The response couldn't be completed, as happens where a moment dies on the finer mesh or the state is unstable, so there are no values.", "The remaining notes are on the crystal's structure and ground state.", "The magnetic order is undecided, since the lowest states are too close to rank with confidence. DFT often gives a metal weak moments that the real one lacks, so this one's may not be real."]}, "run_times": {"this_calculation": ["r²SCAN single point (10 atoms, 50 k-points, spin-polarised, light settings): 17 s on 4 vCPUs (AMD EPYC).", "r²SCAN single point with exchange couplings, stopped by an error (10 atoms, 507 k-points, spin-polarised): 6.2 min on 16 vCPUs (AMD EPYC).", "Together these used 1.7 vCPU-hours."]}}